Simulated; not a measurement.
{"property": "core-level binding energies and their shifts (XPS)", "surface": "hydroxylated monoclinic HfO₂(-111), with 2.3 terminal OH and 2.3 bridging OH per nm²", "species": "What this step leaves on the surface.", "step": "First ligand exchange, on hydroxylated monoclinic HfO₂(-111), with 2.3 terminal OH and 2.3 bridging OH per nm²: GaEt₃ binds at O–H and loses Et as C₂H₆", "equation": "O–H* + GaEt₃ → O–GaEt₂* + C₂H₆", "notation": "A star marks what is bound to the surface. Et is ethyl.", "molecules": ["GaEt₃, triethylgallium (TEGa)", "C₂H₆, ethane"], "structure_from": "r²SCAN+rVV10 in our DFT code relaxed it, after a search with a learned potential. In that functional the step's energy is -2.52 eV, where a negative one is downhill. That doesn't show that the step occurs, and the product may have lower forms.", "series": ["Core levels after a step on several surfaces: GaEt₃ binds at X–H and loses Et as C₂H₆, changing the surface", "Core levels after a step on hydroxylated monoclinic HfO₂(-111), with 2.3 terminal OH and 2.3 bridging OH per nm²: MEt₃ binds at O–H and loses Et as C₂H₆, changing the central atom M", "Core levels after a step on hydroxylated monoclinic HfO₂(-111), with 2.3 terminal OH and 2.3 bridging OH per nm²: GaL₃ binds at O–H and loses L as HL, changing the ligand L"], "slab": "The slab was cut from the bulk crystal, with 3 trilayers, of which the lowest is held. Water was split on it, at places that were sought with the learned potential PET-MAD and ranked in r²SCAN+rVV10. Its back has the same ending, which is held too. Here its cell has 78 O, 36 Hf, 21 H, Ga and 4 C in all, on 1.31 nm², which makes 0.76 of the added species per nm². A terminal OH can lean over to bridge two Hf at almost no change of energy, so an adsorbate can move it. On the like face of ZrO₂ every OH is bridging.", "definition": "A binding energy is the energy that takes one electron out of that atom's core shell, with the other electrons relaxed and the nuclei held, as in the main line of an X-ray photoelectron spectrum (XPS). It counts from the clean face's vacuum level, with the substrate's own lines held where they are on the clean face, as spectra are aligned in practice. A measured spectrum counts from the sample's Fermi level, and so lies several eV lower, so it's the distances between the lines here, the substrate's included, that compare with one. A shift is this line less the other, so that a positive one is a higher binding energy. Its initial-state part is the change in the depth of the shell's Kohn–Sham level without a hole, and its final-state part is the rest, which is negative where the hole is better screened. Satellites, multiplets and vibrations are left out.", "method": "Plane-wave PAW DFT in VASP 6.6.1, in r²SCAN, HSE06 and PBEsol, all on that one structure, with a cutoff of 450 eV, real-space projectors, Gaussian smearing of 0.05 eV, the Γ point, and the Coulomb kernel cut off across the vacuum. The PAW files are O, Hf_sv_GW, H, Ga_d and C. Each energy is the difference of two self-consistent total energies, with and without the hole (ΔSCF). The hole is spherical and has no spin, and the rest of the core is frozen. The runs have no spin. The electron leaves the slab. Our own classical correction turns the thin slab, with a hole in every cell, into a thick solid with one hole. It treats the hole as a charge in a layered dielectric (after Komsa and Pasquarello, Phys. Rev. Lett. 110, 095505, 2013), whose permittivity is the slab's own answer to a field in r²SCAN. With a hole the bands' fillings are held, with few or no empty bands, so VASP's warnings of too few bands and of their order are expected. The energy is minimised until a step gains under 3 meV, or for at most 16 steps (twice, if those still gain over 30), in PBEsol from the ground state's orbitals, and then in each other functional from the last one's. That aims at the state which grows out of the ground state, though where the hole pulls an empty level down, electrons can drift into it. Charges are Bader's, from critic2, and count the hole's own. They're only a rough guide to a shift, since a hole makes its atom's basin swell, and the border between two atoms of one element moves easily. So a species' gain of Bader electrons overstates what the hole draws from the slab, most of all where its atom is bonded to the surface. A bond here is a distance within about 0.4 Å of the sum of two covalent radii.", "scale": "The calculation gives only differences, so each functional is made to match one measured line of each element, which no shift depends on: Ga 2p3/2 at 1116.4 eV from the Fermi level in gallium (as given by the X-Ray Data Booklet), with HSE06 made to match r²SCAN on GaMe3 gas instead; C 1s at 290.84 eV in CH4 gas (as given by Wang and Chong, 2025); O 1s at 539.9 eV in H2O gas (as given by Ozaki et al., 2016); Hf 4f7/2 at 14.2 eV from the Fermi level in hafnium (as given by the X-Ray Data Booklet), with HSE06 made to match r²SCAN on HfCl4 gas instead. ", "known_errors": "Our lab check was on OH, water and small molecules on oxides, half of them on TiO₂. r²SCAN missed 14 measured shifts between two lines of one element in one sample by 0.30 eV on average, or 11% of their mean size (HSE06 by 0.31 eV and PBEsol by 0.29 eV), and by 1.1 at most, and had the right sign in 14 of the 14 of 0.2 eV or more. It missed 4 distances between lines of unlike elements by 0.34 eV on average, or 0.16% (HSE06 by 0.26 eV and PBEsol by 0.53 eV), and by 0.5 at most. That met our own marks. It had no case like this one, with such a species on this sort of substrate, so these values' errors may be larger. The scale of Ga and Hf is set in a metallic crystal, and carries over to other materials less well. On such scales r²SCAN's binding energies of gases were off from measurements by -0.1 to +0.1 eV for Sn, -1.2 to -0.3 eV for Ti, -1.1 to -0.3 eV for Cr, +0.3 to +0.4 eV for Fe and +0.2 to +0.9 eV for Co (at most 0.3%), and no other element was tested. A distance between such a line and another element's has that error too, and shifts between like compounds should be surer. On the molecules by which we chose the PAW files, r²SCAN's shifts differed on average from those of all-electron PySCF, whose whole core relaxes, by 0.04 eV for Ga (2%; 4 molecules; 0.29 eV in the final-state part alone), 0.05 eV for C (1%; 10 molecules; 0.03 eV in the final-state part alone), 0.03 eV for O (2%; 8 molecules; 0.05 eV in the final-state part alone) and 0.04 eV for Hf (2%; 3 molecules; 0.25 eV in the final-state part alone). In tests on a few insulators and semiconductors, a line moved by 0.03 eV on average and 0.16 at most with the holes twice as far apart, at the same coverage (21 holes, in PBEsol); by 0.03 eV on average and 0.10 at most with a thicker slab (9 holes, in PBEsol); by 0.01 eV on average and 0.08 at most with a finer k-mesh (15 holes, in PBEsol); by 0.03 eV on average and 0.13 at most with a cutoff of 600 eV and exact projectors (9 holes, in r²SCAN). Between our thin slabs of one compound, the distance of the substrate's own lines from each other varies by up to about 0.4 eV (0.7 in SrTiO₃). No shift of a surface species from a free molecule was checked against measurements, and such a one also has the error of the face's vacuum level. The lines are for this coverage, and include the field of the species in the other cells. In three PBEsol tests outside metals, a quarter of the coverage moved a line by 0.14 to 0.37 eV, or 14 to 27% of the species' change to the vacuum level. A line also depends on its structure: bonds 0.02 Å shorter moved one molecule's Hf 4f by 0.22 eV.", "doubts_on_the_structure": ["Each line's atom is described by its bonds in the structure that was used."], "substrate": {"about": "Its own lines are of a hole on one atom near the clean slab's middle, which is only 5 Å under its outermost atoms, moved by their initial-state shifts to the mean of that element's atoms there.", "binding_energy_eV": {"Hf 4f7/2": {"r²SCAN": 21.33, "HSE06": 21.31, "PBEsol": 20.97}, "O 1s": {"r²SCAN": 535.2, "HSE06": 535.2, "PBEsol": 535.35}}, "standard_deviation_of_those_atoms'_levels_in_r²SCAN_eV": {"Hf": 0.05, "O": 0.21}, "electronic_permittivity_in_the_slab's_middle_in_r²SCAN": 4.5, "change_of_the_vacuum_level_from_the_clean_face's_in_r²SCAN_eV": -0.18}, "lines": [{"line": "Ga 2p3/2", "atom": "Ga1", "which_is": "Ga in C4H10Ga, bonded to 2 C, and to 2 O of the surface", "atoms_like_it_with_itself": 1, "bond_lengths_ang": {"C": [1.97, 1.99], "surface O": [1.91, 1.97]}, "height_over_the_clean_face's_outermost_heavy_atom_ang": 0.9, "binding_energy_eV": {"r²SCAN": 1121.77, "HSE06": 1121.81, "PBEsol": 1121.63}, "shifts": [{"from": "free GaEt3's Ga bonded to 3 C", "eV": {"r²SCAN": -0.99, "HSE06": -0.95, "PBEsol": -1.03}, "initial-state_part_in_r²SCAN_eV": -0.1, "final-state_part_in_r²SCAN_eV": -0.89}], "in_r²SCAN": {"bader_charge_without_and_with_the_hole_e": [1.48, 1.79], "species'_gain_of_bader_electrons_with_the_hole": 0.25, "correction_for_the_hole's_images_already_included_eV": 2.68}}, {"line": "C 1s", "atom": "C2", "which_is": "C in C4H10Ga, bonded to 2 H, C and Ga", "atoms_like_it_with_itself": 2, "bond_lengths_ang": {"H": [1.09, 1.1], "C": [1.53], "Ga": [1.97]}, "height_over_the_clean_face's_outermost_heavy_atom_ang": 1.9, "binding_energy_eV": {"r²SCAN": 288.76, "HSE06": 288.8, "PBEsol": 288.85}, "shifts": [{"from": "free GaEt3's C bonded to 2 H, C and Ga", "eV": {"r²SCAN": -0.72, "HSE06": -0.72, "PBEsol": -0.76}, "initial-state_part_in_r²SCAN_eV": 0.2, "final-state_part_in_r²SCAN_eV": -0.92}], "in_r²SCAN": {"bader_charge_without_and_with_the_hole_e": [-0.32, -1.17], "species'_gain_of_bader_electrons_with_the_hole": 0.14, "range_of_the_like_atoms'_initial-state_shifts_from_this_one_eV": [0.0, 0.35], "correction_for_the_hole's_images_already_included_eV": 2.84}}, {"line": "C 1s", "atom": "C3", "which_is": "C in C4H10Ga, bonded to 3 H and C", "atoms_like_it_with_itself": 1, "bond_lengths_ang": {"H": [1.09, 1.09, 1.09], "C": [1.53]}, "height_over_the_clean_face's_outermost_heavy_atom_ang": 2.0, "binding_energy_eV": {"r²SCAN": 289.54, "HSE06": 289.56, "PBEsol": 289.51}, "shifts": [{"from": "free GaEt3's C bonded to 3 H and C", "eV": {"r²SCAN": -0.78, "HSE06": -0.78, "PBEsol": -0.83}, "initial-state_part_in_r²SCAN_eV": 0.2, "final-state_part_in_r²SCAN_eV": -0.98}], "in_r²SCAN": {"bader_charge_without_and_with_the_hole_e": [0.12, -1.07], "species'_gain_of_bader_electrons_with_the_hole": 0.1, "correction_for_the_hole's_images_already_included_eV": 2.86}}, {"line": "C 1s", "atom": "C4", "which_is": "C in C4H10Ga, bonded to 3 H and C", "atoms_like_it_with_itself": 1, "bond_lengths_ang": {"H": [1.09, 1.09, 1.1], "C": [1.53]}, "height_over_the_clean_face's_outermost_heavy_atom_ang": 1.4, "binding_energy_eV": {"r²SCAN": 289.77, "HSE06": 289.79, "PBEsol": 289.72}, "shifts": [{"from": "free GaEt3's C bonded to 3 H and C", "eV": {"r²SCAN": -0.55, "HSE06": -0.54, "PBEsol": -0.62}, "initial-state_part_in_r²SCAN_eV": 0.65, "final-state_part_in_r²SCAN_eV": -1.2}], "in_r²SCAN": {"bader_charge_without_and_with_the_hole_e": [0.06, -1.05], "species'_gain_of_bader_electrons_with_the_hole": 0.12, "correction_for_the_hole's_images_already_included_eV": 2.75}}, {"line": "O 1s", "atom": "O5", "which_is": "surface O bonded to H and Hf, and to Ga of the species", "atoms_like_it_with_itself": 1, "bond_lengths_ang": {"H": [0.97], "Hf": [2.13], "species Ga": [1.97]}, "height_over_the_clean_face's_outermost_heavy_atom_ang": 0.1, "binding_energy_eV": {"r²SCAN": 536.78, "HSE06": 536.77, "PBEsol": 536.77}, "shifts": [{"from": "the substrate's own line", "eV": {"r²SCAN": 1.58, "HSE06": 1.57, "PBEsol": 1.42}, "initial-state_part_in_r²SCAN_eV": 0.57, "final-state_part_in_r²SCAN_eV": 1.01}], "in_r²SCAN": {"bader_charge_without_and_with_the_hole_e": [-1.32, -0.83], "correction_for_the_hole's_images_already_included_eV": 2.54}}, {"line": "O 1s", "atom": "O6", "which_is": "surface O bonded to 2 Hf, and to Ga of the species", "atoms_like_it_with_itself": 1, "bond_lengths_ang": {"Hf": [2.06, 2.08], "species Ga": [1.91]}, "height_over_the_clean_face's_outermost_heavy_atom_ang": -0.7, "binding_energy_eV": {"r²SCAN": 535.01, "HSE06": 534.99, "PBEsol": 535.14}, "shifts": [{"from": "the substrate's own line", "eV": {"r²SCAN": -0.2, "HSE06": -0.2, "PBEsol": -0.2}, "initial-state_part_in_r²SCAN_eV": -0.37, "final-state_part_in_r²SCAN_eV": 0.17}], "in_r²SCAN": {"bader_charge_without_and_with_the_hole_e": [-1.3, -0.79], "correction_for_the_hole's_images_already_included_eV": 2.46}}], "agreement_of_the_functionals": {"shifts_whose_sign_they_agree_on": 6, "shifts_whose_sign_they_disagree_on": 0, "their_mean_span": "0.07 eV, or 9% of the shifts' mean size"}, "clean_face's_top_atoms'_binding_energies_in_r²SCAN_eV": ["O bonded to H and Hf, 0.0 Å deep: 535.96", "O bonded to H and 2 Hf, 0.6 Å deep: 536.22", "O bonded to 3 Hf, 1.3 Å deep: 534.75", "O bonded to 3 Hf, 1.2 Å deep: 535.15", "O bonded to 4 Hf, 2.8 Å deep: 535.51", "O bonded to 3 Hf, 2.0 Å deep: 534.75", "O bonded to 3 Hf, 1.7 Å deep: 535.11", "O bonded to 3 Hf, 3.2 Å deep: 535.19"], "structure": {"about": "In Å, with z along the outward normal. The atoms with lines are numbered, and the rest of the species and the slab's nearest atoms follow.", "cell_ang": [[11.87, 0.0, 0.0], [-4.945, 11.033, 0.0], [0.0, 0.0, 24.0]], "atoms": ["Ga1 0.00 0.00 0.00", "C2 1.29 -1.05 1.04", "C3 0.94 -2.54 1.07", "C4 -1.70 2.37 0.54", "O5 1.02 1.48 -0.81", "O6 -0.43 -0.97 -1.58", "C -1.72 0.84 0.54", "H -2.70 2.81 0.62", "H -1.10 2.76 1.37", "H -1.20 2.78 -0.35", "H -2.57 0.50 -0.06", "H -1.96 0.48 1.55", "H -0.01 -2.73 1.58", "H 0.83 -2.94 0.06", "H 1.71 -3.14 1.58", "H 2.28 -0.92 0.59", "H 1.36 -0.66 2.06", "H 1.93 1.44 -0.51", "Hf 0.60 -1.93 -3.09", "Hf -2.09 -0.18 -2.55", "Hf 1.14 1.99 -2.88", "O -3.21 1.71 -2.10", "O -1.13 -1.05 -4.06", "O 3.20 1.62 -2.22", "Hf -1.97 3.26 -2.80", "O -0.83 1.46 -2.78", "H -3.97 5.05 -0.35", "O -0.62 -3.55 -2.66", "O 0.06 3.83 -2.63", "O 2.42 -1.96 -2.06", "O -3.07 -2.08 -2.22", "O 1.59 0.04 -3.55", "O -4.76 5.08 -0.90", "O -2.40 5.29 -2.22", "H -5.52 3.51 -1.14", "H -4.64 -2.32 -0.35"]}, "run_times": ["the ground state of a slab in VASP, in PBEsol and then r²SCAN and then HSE06, with its answer to a field (140 atoms): 3,741 s on 16 vCPUs (AMD EPYC).", "a core hole of a slab in VASP, in PBEsol and then r²SCAN and then HSE06, 6 runs (140 atoms): 1,918 to 2,654 s each on 16 vCPUs (AMD EPYC, Intel Xeon)."]}